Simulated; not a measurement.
{"formula": "Mg7Au2Sn", "space_group": "I4/mmm", "property": "optical response and colour of a metal", "method": {"name": "r²SCAN", "program": "dft", "known_error": "In our tests on 21 metals, its reflectance near 633 nm missed the measured one by 4 percentage points in the median, but by 19 to 28 in copper, TiN and AuAl₂, and in an earlier test by 38 in VN."}, "notes": ["The spectrum is that of independent particles, without local fields or spin–orbit coupling. The free electrons' damping isn't calculated, but taken as 0.1 eV. The transitions between bands are smeared by 0.1 eV, and their lifetimes, which would smooth peaks and dips, are left out.", "A reflectance is a flat surface's at normal incidence, and the colour is that of its mirror reflection in daylight. They and ε are means over polarisations. The film is free-standing and has that mean ε, and the sunlight is AM1.5G. The sphere is far smaller than the wavelength, and a value for a range is a mean over photon energy.", "r²SCAN puts the filled d bands of Au too high, so any transitions from them begin too low, in a true metal by some tenths of an eV.", "The lowest plasmon is taken as the first energy at which ε₁ rises through zero with an ε₂ under 2, or under 5 if that zero is sharp. The strongest peak of energy loss can lie far higher. Over 8 eV ε₁ often grazes zero, so the plasmon can be many eV wide, and another zero could have counted. Its energy hasn't been tested against measurement."], "values": {"unscreened_plasma_energy_of_free_electrons_eV": 5.69, "least_unscreened_plasma_energy_over_polarisations_eV": 5.37, "polarisation_of_plasmon_and_onset": "none, as they are those of the mean ε", "lowest_plasmon_eV": 10.24, "interband_onset_eV": null, "reflectance_percent": {"450 nm": 73, "550 nm": 70, "633 nm": 60, "650 nm": 60}, "permittivity_at_633_nm": {"ε1": -2.4, "ε2": 26}, "interband_ε2": {"0.5 eV": 51, "0.75 eV": 38, "1 eV": 28, "1.25 eV": 19, "1.5 eV": 21, "2 eV": 27, "3 eV": 9.7, "5 eV": 2.4}, "plasmonic_quality_−ε1/ε2_at_633_nm": 0.09, "colour_CIELAB": {"L*": 86, "a*": -4, "b*": -4, "C*": 6}, "sunlight_absorbed_by_an_opaque_piece_percent": 31, "daylight_through_a_10_nm_film_percent": 14, "width_of_hyperbolic_range_eV": 0.0, "absorption_of_a_small_sphere_in_water_um2_per_um3": {"400 to 700 nm": 11, "700 to 1350 nm": 5.4}, "mean_interband_ε2_from_800_to_2500_nm": 29}, "structure": {"cell": {"a": 4.562, "c": 20.881}, "sites": [["Mg", "2a", 0, 0, 0], ["Mg", "4d", 0, 0.5, 0.25], ["Mg", "8g", 0, 0.5, 0.1022], ["Au", "4e", 0, 0, 0.1709], ["Sn", "2b", 0, 0, 0.5]], "relaxed_in": "r²SCAN", "starting_structure": "a calculated one from the Alexandria database"}, "ground_state": {"method": "r²SCAN", "program": "dft", "energy_above_hull_meV_per_atom": 40, "magnetic_order": "none"}, "notes_on_the_results": {"notes": ["The free electrons' plasma energy is 5.69 eV (5.8 across c and 5.4 along c). With the transitions between bands, the lowest plasmon lies at 10.24 eV, where the mean ε₁ rises through zero and ε₂, with the free electrons' part, is 0.64.", "Up to 8 eV, the mean ε₂ of the transitions between bands has a local peak of 32 at 2.1 eV. It is already over 1 at 0.3 eV, the lowest energy that is looked at, so no onset is given. A clear window, in which it stays under 1 just above the plasmon, is looked for only where the plasmon lies under 5 eV.", "At 633 nm, by axis, ε is 0.81 + 25i across c and −9.0 + 29i along c. Depending on the polarisation, it reflects 57% across c and 65% along c, a contrast of 9 points by the unrounded values.", "The absorption of a small sphere of it in water has no strong, clear peak between 0.5 and 5 eV, but rises to 225 μm² per μm³ by 5 eV. The sphere's plasmon needs ε₁ near −3.5 and a small ε₂.", "From 1.49 eV to 1.64 eV, ε₁ is negative for one polarisation and positive for another, and that is the widest of several such stretches. But to count as hyperbolic it has to be larger in size than ε₂ in both, and no such range is 0.05 eV wide. Within that stretch it comes nearest at 1.56 eV, where ε is −2.3 + 22i across c and 1.5 + 28i along c."]}, "run_times": {"this_property": ["r²SCAN single point with independent-particle optics (10 atoms, 392 k-points, 196-point k-mesh for the optics, 125 bands, k·p interpolation between the k-points): 67 s on 4 vCPUs (AMD EPYC)."]}}